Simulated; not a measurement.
{"formula": "Pd2Pt5B2", "space_group": "P-1", "property": "orbital make-up of the electronic states", "method": {"name": "r²SCAN, with Löwdin's projections of the states", "program": "our DFT code", "known_error": "In our tests on 61 crystals, our DFT code and VASP agreed within 0.05 eV on a centre and 1 point on a share nine times in ten, but another choice of orbitals often changes a share by 10 to 60% of itself, and typically moves a centre by 0.1 eV, or by 0.3 for an early metal's d and 0.7 for a metal's p."}, "notes": ["Our DFT code projects the states on free atoms' orbitals, made orthogonal by Löwdin's method, and our own script averages over energy, so counts and shares are approximate.", "A shell's centre is the mean energy of the middle 80% of its filled states, over all its element's atoms, and its marks are the means around their 10% and 90% points. Its count includes its share of the bonds, so a formally empty shell has one too.", "Energies are from the Fermi level, and states are counted down to −12 eV, or −17 for B 2p. A shell may have gaps between its marks, so its centre is a mean and needn't be a level. Weight in a distant band can pull a mark far out, and the centre too.", "Densities of states are of both spins, and are converged to about 5%, except beside narrow peaks and in dips. Those at the Fermi level are averaged over about 0.1 eV, so beside a steep edge they take in its tail.", "The rest of the states lies in shells that aren't named, such as most elements' outer s, or in no orbital, as between the atoms. Most metals' empty p shells aren't projected on, so their neighbours' counts and shares take in part of that weight.", "These states are calculated without spin–orbit coupling, which would split Pt 5d."], "values": {"filled_shells": {"Pd 4d": {"electrons_per_atom": 9.2, "centre_eV": -2.89, "lower_mark_eV": -5.6, "upper_mark_eV": -1.0}, "Pt 5d": {"electrons_per_atom": 8.9, "centre_eV": -3.52, "lower_mark_eV": -6.1, "upper_mark_eV": -1.0}, "B 2p": {"electrons_per_atom": 2.4, "centre_eV": -5.35, "lower_mark_eV": -7.2, "upper_mark_eV": -2.0}}, "states_at_the_fermi_level_per_eV_per_atom": 0.54, "mean_states_per_eV_per_atom_in_ranges_from_the_fermi_level": {"−1.5 to 0 eV": 0.89, "−0.3 to 0 eV": 0.65, "0 to 0.3 eV": 0.39, "0 to 1.5 eV": 0.32}, "shares_at_the_fermi_level_percent": {"Pt 5d": 62, "Pd 4d": 21, "B 2p": 5, "the rest": 13}, "states_at_the_fermi_level_per_eV_per_atom_of_its_element": {"Pd 4d": 0.5, "Pt 5d": 0.6, "B 2p": 0.13}}, "structure": {"cell": {"a": 4.207, "b": 5.552, "c": 5.576, "alpha": 82, "beta": 83.55, "gamma": 82.94}, "sites": [["Pd", "2i", 0.1699, 0.6965, 0.4141], ["Pt", "1a", 0, 0, 0], ["Pt", "2i", 0.2737, 0.4438, 0.8714], ["Pt", "2i", 0.4061, 0.163, 0.2957], ["B", "2i", 0.3036, 0.1637, 0.6757]], "relaxed_in": "r²SCAN", "starting_structure": "a calculated one from the Alexandria database"}, "ground_state": {"method": "r²SCAN", "program": "our DFT code", "energy_above_hull_meV_per_atom": 25, "magnetic_order": "none"}, "notes_on_the_results": {"notes": ["Within 1.5 eV of the Fermi level the density of states, per eV and atom and averaged over about 0.1 eV, is highest (1.50) at the lower end of that range. Within 1.5 eV of the Fermi level it is lowest (0.29) at +1.30 eV."]}, "run_times": {"this_property": ["Our DFT code, r²SCAN single point with density of states (9 atoms, 441 k-points, 2,304-point k-mesh for the density of states): 65 s on 16 vCPUs (AMD EPYC)."]}}